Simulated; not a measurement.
{"material": "amorphous Y₀.₉Zn₀.₁O₁.₄₅ on GaN", "family": "amorphous insulators on GaN and silicon carbide", "design": {"channel": "GaN", "host": "Y", "guest": "Zn", "share": 0.1, "nitrogen": 0}, "what": "one periodic stack of amorphous Y₀.₉Zn₀.₁O₁.₄₅ and GaN(0001), with two interfaces", "formula": "Ga120Y38Zn4H18N120O70", "method": "Quenched from the melt with the learned potential PET-MAD, and partly relaxed in r²SCAN with the channel's inner planes held. The barriers use this stack's line-up, HSE06 edges for the channel, and dielectric-dependent PBE0 edges for the vibrating glass. The channel is two mirrored halves, whose backs are capped with hydrogen and face each other across a gap.", "check_against_measurements": {"summary": "Barriers for holes were compared with 18 photoemission values from three groups, mostly of simple oxides on GaN. A change of insulator within one group's values was 0.63 eV off, against 1.03 eV for predicting no change, but among the metal oxides alone it was hardly better than predicting no change. Barriers for electrons failed the same check (1.6 eV off, no better than no change), and oxynitrides, the interface's own dipole and the other properties are unchecked.", "properties": {"barrier for holes": {"bar": "missed, with an error in a change of 0.63 eV, where 0.5 was allowed and predicting no change gives 1.03", "least_change_taken_as_resolved": "0.65 eV"}}, "failed": {"barrier for electrons": "an error in a change of 1.63 eV, against a bar of 0.50 and 1.60 for predicting no change"}}, "known_limit": "Against 12 measured cases on GaN and SiC, ten of this method's conduction edges were within about 0.8 eV, as often high as low. MgO's was about 3 eV too low, and that of an oxide of Al and Ti 1.5 eV too high. So a change in the barrier for electrons between insulators was no better than predicting none.", "caveats": ["By our own rule, a cell is partly crystallised if its cations' strongest Bragg peak is over half a perfect crystal's. Glassy ones have 0.15 to 0.4 of it, and some lie between.", "The hybrid's gaps of these glasses can miss those of real films by about 2 eV either way. Silica's is 9.9 eV against a measured 8.9 (Afanas'ev and Stesmans, 2000), and MgO's barriers on GaN are 2.3 eV for holes and 0.1 for electrons, against a measured 1.2 and 2.8 (Supardan and colleagues, 2019)."], "quench_ps": 13.8, "partly_crystallised": false, "strongest_bragg_peak_of_the_cations": 0.2, "barriers_ev": {"electrons": 1.915, "holes": 0.351}, "r2scan_gap_at_one_k_point_ev": 1.802, "largest_force_left_ev_angstrom": 0.084, "structure_from_learned_potential": {"lattice_angstrom": [[9.567, 5.524, 0.0], [-9.567, 5.524, 0.0], [0.0, 0.0, 46.182]], "sites_fractional": [["Ga", 0.9967, 0.4965, 0.6062], ["Ga", 0.1676, 0.8381, 0.6065], ["Ga", 0.002, 0.9979, 0.6103], ["Ga", 0.1671, 0.3285, 0.6087], ["Ga", 0.3278, 0.661, 0.607], ["Ga", 0.3344, 0.1669, 0.6072], ["Ga", 0.5001, 0.4995, 0.6066], ["Ga", 0.6691, 0.831, 0.6073], ["Ga", 0.5022, 0.0009, 0.6058], ["Ga", 0.6684, 0.3311, 0.6067], ["Ga", 0.835, 0.6638, 0.6065], ["Ga", 0.8307, 0.1624, 0.6089], ["N", 0.1641, 0.6668, 0.5937], ["N", 0.3361, 0.0021, 0.593], ["N", 0.1664, 0.1634, 0.5943], ["N", 0.3309, 0.4962, 0.5937], ["N", 0.4989, 0.8295, 0.5944], ["N", 0.5011, 0.3326, 0.5937], ["N", 0.667, 0.665, 0.5933], ["N", 0.8355, 0.999, 0.5947], ["N", 0.6692, 0.1654, 0.5931], ["N", 0.8322, 0.4965, 0.5924], ["N", 0.9994, 0.8339, 0.5936], ["N", 0.9998, 0.329, 0.5946], ["Ga", 0.1663, 0.6669, 0.5512], ["Ga", 0.3337, 0.0006, 0.5509], ["Ga", 0.1661, 0.1659, 0.5518], ["Ga", 0.3327, 0.4991, 0.5513], ["Ga", 0.5, 0.8326, 0.5515], ["Ga", 0.5001, 0.3331, 0.5513], ["Ga", 0.6668, 0.6666, 0.5511], ["Ga", 0.8343, 0.0002, 0.552], ["Ga", 0.6677, 0.1668, 0.551], ["Ga", 0.8331, 0.4996, 0.5507], ["Ga", 0.9998, 0.8341, 0.5515], ["Ga", 1.0, 0.3322, 0.5518], ["N", 0.0, 0.5, 0.5375], ["N", 0.1667, 0.8333, 0.5375], ["N", 0.0, 0.0, 0.5375], ["N", 0.1667, 0.3333, 0.5375], ["N", 0.3333, 0.6667, 0.5375], ["N", 0.3333, 0.1667, 0.5375], ["N", 0.5, 0.5, 0.5375], ["N", 0.6667, 0.8333, 0.5375], ["N", 0.5, 0.0, 0.5375], ["N", 0.6667, 0.3333, 0.5375], ["N", 0.8333, 0.6667, 0.5375], ["N", 0.8333, 0.1667, 0.5375], ["Ga", 0.0, 0.5, 0.4951], ["Ga", 0.1667, 0.8333, 0.4951], ["Ga", 0.0, 0.0, 0.4951], ["Ga", 0.1667, 0.3333, 0.4951], ["Ga", 0.3333, 0.6667, 0.4951], ["Ga", 0.3333, 0.1667, 0.4951], ["Ga", 0.5, 0.5, 0.4951], ["Ga", 0.6667, 0.8333, 0.4951], ["Ga", 0.5, 0.0, 0.4951], ["Ga", 0.6667, 0.3333, 0.4951], ["Ga", 0.8333, 0.6667, 0.4951], ["Ga", 0.8333, 0.1667, 0.4951], ["N", 0.1667, 0.6667, 0.4812], ["N", 0.3333, 1.0, 0.4812], ["N", 0.1667, 0.1667, 0.4812], ["N", 0.3333, 0.5, 0.4812], ["N", 0.5, 0.8333, 0.4812], ["N", 0.5, 0.3333, 0.4812], ["N", 0.6667, 0.6667, 0.4812], ["N", 0.8333, 1.0, 0.4812], ["N", 0.6667, 0.1667, 0.4812], ["N", 0.8333, 0.5, 0.4812], ["N", 0.0, 0.8333, 0.4812], ["N", 1.0, 0.3333, 0.4812], ["Ga", 0.1667, 0.6667, 0.4388], ["Ga", 0.3333, 1.0, 0.4388], ["Ga", 0.1667, 0.1667, 0.4388], ["Ga", 0.3333, 0.5, 0.4388], ["Ga", 0.5, 0.8333, 0.4388], ["Ga", 0.5, 0.3333, 0.4388], ["Ga", 0.6667, 0.6667, 0.4388], ["Ga", 0.8333, 1.0, 0.4388], ["Ga", 0.6667, 0.1667, 0.4388], ["Ga", 0.8333, 0.5, 0.4388], ["Ga", 0.0, 0.8333, 0.4388], ["Ga", 1.0, 0.3333, 0.4388], ["N", 0.0, 0.5, 0.425], ["N", 0.1667, 0.8333, 0.425], ["N", 0.0, 0.0, 0.425], ["N", 0.1667, 0.3333, 0.425], ["N", 0.3333, 0.6667, 0.425], ["N", 0.3333, 0.1667, 0.425], ["N", 0.5, 0.5, 0.425], ["N", 0.6667, 0.8333, 0.425], ["N", 0.5, 0.0, 0.425], ["N", 0.6667, 0.3333, 0.425], ["N", 0.8333, 0.6667, 0.425], ["N", 0.8333, 0.1667, 0.425], ["Ga", 0.0, 0.5, 0.3826], ["Ga", 0.1667, 0.8333, 0.3826], ["Ga", 0.0, 0.0, 0.3826], ["Ga", 0.1667, 0.3333, 0.3826], ["Ga", 0.3333, 0.6667, 0.3826], ["Ga", 0.3333, 0.1667, 0.3826], ["Ga", 0.5, 0.5, 0.3826], ["Ga", 0.6667, 0.8333, 0.3826], ["Ga", 0.5, 0.0, 0.3826], ["Ga", 0.6667, 0.3333, 0.3826], ["Ga", 0.8333, 0.6667, 0.3826], ["Ga", 0.8333, 0.1667, 0.3826], ["N", 0.1667, 0.6667, 0.3687], ["N", 0.3333, 1.0, 0.3687], ["N", 0.1667, 0.1667, 0.3687], ["N", 0.3333, 0.5, 0.3687], ["N", 0.5, 0.8333, 0.3687], ["N", 0.5, 0.3333, 0.3687], ["N", 0.6667, 0.6667, 0.3687], ["N", 0.8333, 1.0, 0.3687], ["N", 0.6667, 0.1667, 0.3687], ["N", 0.8333, 0.5, 0.3687], ["N", 0.0, 0.8333, 0.3687], ["N", 1.0, 0.3333, 0.3687], ["H", 0.3333, 1.0, 0.3466], ["H", 0.1667, 0.1667, 0.3466], ["H", 0.3333, 0.5, 0.3466], ["H", 0.5, 0.8333, 0.3466], ["H", 0.6667, 0.6667, 0.3466], ["H", 0.6667, 0.1667, 0.3466], ["H", 0.8333, 0.5, 0.3466], ["H", 0.0, 0.8333, 0.3466], ["H", 1.0, 0.3333, 0.3466], ["Ga", 0.9946, 0.4937, 0.9975], ["Ga", 0.1614, 0.8257, 0.0006], ["Ga", 0.003, 0.9962, 0.9992], ["Ga", 0.1711, 0.3396, 0.999], ["Ga", 0.3329, 0.6623, 0.9978], ["Ga", 0.3328, 0.1685, 0.0071], ["Ga", 0.4989, 0.5015, 0.9981], ["Ga", 0.6696, 0.8314, 0.0071], ["Ga", 0.5029, 0.0018, 0.0073], ["Ga", 0.6679, 0.3357, 0.998], ["Ga", 0.838, 0.6687, 0.9997], ["Ga", 0.8396, 0.1658, 0.9987], ["N", 0.166, 0.6605, 0.0135], ["N", 0.3335, 0.9992, 0.0137], ["N", 0.1656, 0.1671, 0.0142], ["N", 0.3372, 0.5024, 0.0143], ["N", 0.501, 0.833, 0.0136], ["N", 0.5013, 0.3343, 0.0136], ["N", 0.6671, 0.6642, 0.0144], ["N", 0.8365, 0.9986, 0.014], ["N", 0.6705, 0.1683, 0.0132], ["N", 0.8321, 0.4989, 0.0137], ["N", 0.0012, 0.8339, 0.0154], ["N", 0.001, 0.3319, 0.0138], ["Ga", 0.1658, 0.6642, 0.0555], ["Ga", 0.3312, 0.9984, 0.0578], ["Ga", 0.1646, 0.1673, 0.0568], ["Ga", 0.3337, 0.5001, 0.0559], ["Ga", 0.4982, 0.8307, 0.0576], ["Ga", 0.5025, 0.3358, 0.0565], ["Ga", 0.667, 0.6642, 0.0569], ["Ga", 0.8357, 0.0018, 0.0568], ["Ga", 0.67, 0.1698, 0.0565], ["Ga", 0.8346, 0.5004, 0.0556], ["Ga", 0.9995, 0.8332, 0.0566], ["Ga", 0.001, 0.3346, 0.0556], ["N", 0.0, 0.5, 0.0701], ["N", 0.1667, 0.8333, 0.0701], ["N", 0.0, 0.0, 0.0701], ["N", 0.1667, 0.3333, 0.0701], ["N", 0.3333, 0.6667, 0.0701], ["N", 0.3333, 0.1667, 0.0701], ["N", 0.5, 0.5, 0.0701], ["N", 0.6667, 0.8333, 0.0701], ["N", 0.5, 0.0, 0.0701], ["N", 0.6667, 0.3333, 0.0701], ["N", 0.8333, 0.6667, 0.0701], ["N", 0.8333, 0.1667, 0.0701], ["Ga", 0.0, 0.5, 0.1125], ["Ga", 0.1667, 0.8333, 0.1125], ["Ga", 0.0, 0.0, 0.1125], ["Ga", 0.1667, 0.3333, 0.1125], ["Ga", 0.3333, 0.6667, 0.1125], ["Ga", 0.3333, 0.1667, 0.1125], ["Ga", 0.5, 0.5, 0.1125], ["Ga", 0.6667, 0.8333, 0.1125], ["Ga", 0.5, 0.0, 0.1125], ["Ga", 0.6667, 0.3333, 0.1125], ["Ga", 0.8333, 0.6667, 0.1125], ["Ga", 0.8333, 0.1667, 0.1125], ["N", 0.1667, 0.6667, 0.1263], ["N", 0.3333, 1.0, 0.1263], ["N", 0.1667, 0.1667, 0.1263], ["N", 0.3333, 0.5, 0.1263], ["N", 0.5, 0.8333, 0.1263], ["N", 0.5, 0.3333, 0.1263], ["N", 0.6667, 0.6667, 0.1263], ["N", 0.8333, 1.0, 0.1263], ["N", 0.6667, 0.1667, 0.1263], ["N", 0.8333, 0.5, 0.1263], ["N", 0.0, 0.8333, 0.1263], ["N", 1.0, 0.3333, 0.1263], ["Ga", 0.1667, 0.6667, 0.1687], ["Ga", 0.3333, 1.0, 0.1687], ["Ga", 0.1667, 0.1667, 0.1687], ["Ga", 0.3333, 0.5, 0.1687], ["Ga", 0.5, 0.8333, 0.1687], ["Ga", 0.5, 0.3333, 0.1687], ["Ga", 0.6667, 0.6667, 0.1687], ["Ga", 0.8333, 1.0, 0.1687], ["Ga", 0.6667, 0.1667, 0.1687], ["Ga", 0.8333, 0.5, 0.1687], ["Ga", 0.0, 0.8333, 0.1687], ["Ga", 1.0, 0.3333, 0.1687], ["N", 0.0, 0.5, 0.1826], ["N", 0.1667, 0.8333, 0.1826], ["N", 0.0, 0.0, 0.1826], ["N", 0.1667, 0.3333, 0.1826], ["N", 0.3333, 0.6667, 0.1826], ["N", 0.3333, 0.1667, 0.1826], ["N", 0.5, 0.5, 0.1826], ["N", 0.6667, 0.8333, 0.1826], ["N", 0.5, 0.0, 0.1826], ["N", 0.6667, 0.3333, 0.1826], ["N", 0.8333, 0.6667, 0.1826], ["N", 0.8333, 0.1667, 0.1826], ["Ga", 0.0, 0.5, 0.225], ["Ga", 0.1667, 0.8333, 0.225], ["Ga", 0.0, 0.0, 0.225], ["Ga", 0.1667, 0.3333, 0.225], ["Ga", 0.3333, 0.6667, 0.225], ["Ga", 0.3333, 0.1667, 0.225], ["Ga", 0.5, 0.5, 0.225], ["Ga", 0.6667, 0.8333, 0.225], ["Ga", 0.5, 0.0, 0.225], ["Ga", 0.6667, 0.3333, 0.225], ["Ga", 0.8333, 0.6667, 0.225], ["Ga", 0.8333, 0.1667, 0.225], ["N", 0.1667, 0.6667, 0.2388], ["N", 0.3333, 1.0, 0.2388], ["N", 0.1667, 0.1667, 0.2388], ["N", 0.3333, 0.5, 0.2388], ["N", 0.5, 0.8333, 0.2388], ["N", 0.5, 0.3333, 0.2388], ["N", 0.6667, 0.6667, 0.2388], ["N", 0.8333, 1.0, 0.2388], ["N", 0.6667, 0.1667, 0.2388], ["N", 0.8333, 0.5, 0.2388], ["N", 0.0, 0.8333, 0.2388], ["N", 1.0, 0.3333, 0.2388], ["H", 0.3333, 1.0, 0.2609], ["H", 0.1667, 0.1667, 0.2609], ["H", 0.3333, 0.5, 0.2609], ["H", 0.5, 0.8333, 0.2609], ["H", 0.6667, 0.6667, 0.2609], ["H", 0.6667, 0.1667, 0.2609], ["H", 0.8333, 0.5, 0.2609], ["H", 0.0, 0.8333, 0.2609], ["H", 1.0, 0.3333, 0.2609], ["O", 0.191, 0.8201, 0.9069], ["O", 0.0137, 0.9817, 0.8932], ["O", 0.1805, 0.8631, 0.6462], ["Y", 0.7955, 0.2795, 0.9314], ["Zn", 0.348, 0.0009, 0.6647], ["O", 0.543, 0.7338, 0.8981], ["O", 0.6633, 0.3318, 0.959], ["Y", 0.4858, 0.8237, 0.67], ["O", 0.1691, 0.3211, 0.6492], ["O", 0.5015, 0.8154, 0.8107], ["O", 0.733, 0.7754, 0.8407], ["O", 0.8892, 0.3808, 0.7783], ["Y", 0.3666, 0.627, 0.7846], ["O", 0.5178, 0.4421, 0.9008], ["O", 0.1549, 0.817, 0.9624], ["O", 0.3505, 0.0271, 0.7787], ["O", 0.7441, 0.8763, 0.774], ["O", 0.3428, 0.1719, 0.6482], ["O", 0.8198, 0.1545, 0.6498], ["Y", 0.1566, 0.0168, 0.7934], ["O", 0.0214, 0.0029, 0.9601], ["Y", 0.4153, 0.952, 0.8207], ["Y", 0.5081, 0.2489, 0.8857], ["O", 0.8335, 0.3262, 0.7018], ["O", 0.6339, 0.4502, 0.6943], ["Y", 0.3838, 0.3325, 0.8171], ["Y", 0.328, 0.9477, 0.7349], ["O", 0.1847, 0.2308, 0.7831], ["O", 0.5057, 0.667, 0.6965], ["Y", 0.7736, 0.8623, 0.8846], ["Y", 0.9143, 0.4811, 0.7365], ["O", 0.1787, 0.4662, 0.7593], ["Y", 0.5433, 0.4313, 0.7382], ["O", 0.5146, 0.5112, 0.9596], ["Y", 0.0432, 0.3541, 0.806], ["O", 0.5095, 0.0077, 0.6461], ["Y", 0.3313, 0.4876, 0.6764], ["O", 0.4967, 0.4961, 0.6469], ["Y", 0.0125, 0.8389, 0.9316], ["O", 0.7739, 0.5619, 0.7512], ["O", 0.3475, 0.6723, 0.9589], ["Y", 0.4606, 0.9026, 0.8938], ["Y", 0.9536, 0.7856, 0.7333], ["O", 0.61, 0.1259, 0.9045], ["Y", 0.6968, 0.3342, 0.8029], ["O", 0.523, 0.3419, 0.7811], ["Y", 0.615, 0.8141, 0.7353], ["O", 0.7998, 0.8206, 0.7078], ["O", 0.9179, 0.3939, 0.8411], ["Y", 0.1787, 0.1189, 0.6826], ["O", 0.3121, 0.8185, 0.6958], ["O", 0.2052, 0.5377, 0.903], ["O", 0.8024, 0.5606, 0.8145], ["Y", 0.1374, 0.5652, 0.8603], ["O", 0.9849, 0.4881, 0.6464], ["O", 0.0151, 0.6756, 0.8569], ["O", 0.5333, 0.6049, 0.7566], ["Y", 0.6465, 0.1667, 0.6814], ["Y", 0.7777, 0.1935, 0.8629], ["Y", 0.9957, 0.3284, 0.6732], ["O", 0.3104, 0.6483, 0.6473], ["O", 0.6496, 0.9801, 0.7004], ["Y", 0.1647, 0.6459, 0.9371], ["O", 0.918, 0.2046, 0.8982], ["O", 0.8188, 0.6987, 0.9015], ["O", 0.948, 0.6329, 0.699], ["O", 0.9663, 0.8219, 0.7815], ["Y", 0.1268, 0.6798, 0.6715], ["O", 0.5737, 0.3394, 0.8436], ["Y", 0.0441, 0.1781, 0.9338], ["O", 0.2156, 0.3992, 0.8412], ["Y", 0.1551, 0.2841, 0.7397], ["O", 0.6672, 0.3227, 0.6469], ["O", 0.6729, 0.8264, 0.6478], ["O", 0.7534, 0.4021, 0.8973], ["Y", 0.7305, 0.9679, 0.8143], ["Y", 0.7926, 0.5575, 0.8625], ["Zn", 0.8191, 0.4886, 0.6687], ["O", 0.2257, 0.2711, 0.9054], ["O", 0.3433, 0.7627, 0.8581], ["Y", 0.1587, 0.9065, 0.866], ["O", 0.8338, 0.6484, 0.6456], ["Y", 0.6862, 0.6547, 0.6744], ["O", 0.0984, 0.6954, 0.7501], ["Y", 0.7117, 0.6692, 0.7913], ["O", 0.4417, 0.1144, 0.7004], ["O", 0.1917, 0.3495, 0.9603], ["Zn", 0.2295, 0.6377, 0.7323], ["Y", 0.0268, 0.6673, 0.8019], ["O", 0.4865, 0.5563, 0.8145], ["O", 0.9238, 0.1436, 0.8335], ["O", 0.8432, 0.6883, 0.9611], ["Y", 0.1043, 0.2008, 0.8656], ["O", 0.009, 0.0069, 0.6505], ["O", 0.1536, 0.5044, 0.6999], ["Y", 0.8384, 0.9924, 0.6771], ["O", 0.4042, 0.7841, 0.7498], ["O", 0.9761, 0.476, 0.958], ["Y", 0.4918, 0.6897, 0.8507], ["O", 0.1732, 0.5879, 0.8108], ["Zn", 0.5069, 0.3334, 0.6638], ["Y", 0.362, 0.4867, 0.9236], ["O", 0.1836, 0.8682, 0.8205], ["O", 0.3929, 0.0287, 0.866], ["O", 0.2164, 0.1227, 0.8388], ["O", 0.848, 0.1532, 0.96], ["O", 0.6487, 0.1227, 0.8177], ["O", 0.3233, 0.3301, 0.7098], ["Y", 0.6853, 0.5212, 0.9327], ["O", 0.0164, 0.1674, 0.702], ["O", 0.6508, 0.9553, 0.8632], ["O", 0.1477, 0.9849, 0.7226]]}, "structure_after_r2scan": {"lattice_angstrom": [[9.567, 5.524, 0.0], [-9.567, 5.524, 0.0], [0.0, 0.0, 46.182]], "sites_fractional": [["Ga", 0.9962, 0.4988, 0.6061], ["Ga", 0.1667, 0.8392, 0.6062], ["Ga", 0.001, 0.9993, 0.6103], ["Ga", 0.1664, 0.3301, 0.6088], ["Ga", 0.327, 0.6627, 0.6071], ["Ga", 0.3331, 0.168, 0.6075], ["Ga", 0.4993, 0.5012, 0.6068], ["Ga", 0.6681, 0.8323, 0.6076], ["Ga", 0.5009, 0.0026, 0.606], ["Ga", 0.6671, 0.3328, 0.6067], ["Ga", 0.8333, 0.6644, 0.6066], ["Ga", 0.8298, 0.1641, 0.6088], ["N", 0.1637, 0.6682, 0.5934], ["N", 0.3354, 0.0039, 0.5929], ["N", 0.1656, 0.1648, 0.5942], ["N", 0.3304, 0.4979, 0.5937], ["N", 0.4985, 0.8315, 0.5944], ["N", 0.4998, 0.3339, 0.5937], ["N", 0.666, 0.6665, 0.5932], ["N", 0.8347, 0.0004, 0.5947], ["N", 0.6682, 0.1669, 0.5931], ["N", 0.8312, 0.4976, 0.5923], ["N", 0.998, 0.8349, 0.5936], ["N", 0.9991, 0.3307, 0.5946], ["Ga", 0.1663, 0.667, 0.5513], ["Ga", 0.3337, 0.001, 0.551], ["Ga", 0.166, 0.1661, 0.552], ["Ga", 0.3326, 0.4993, 0.5515], ["Ga", 0.5, 0.8329, 0.5517], ["Ga", 0.4999, 0.3333, 0.5515], ["Ga", 0.6666, 0.6668, 0.5513], ["Ga", 0.8342, 0.0004, 0.5522], ["Ga", 0.6676, 0.1671, 0.5512], ["Ga", 0.833, 0.4998, 0.5508], ["Ga", 0.9994, 0.8342, 0.5516], ["Ga", 0.9999, 0.3324, 0.552], ["N", 0.0, 0.5, 0.5375], ["N", 0.1667, 0.8333, 0.5375], ["N", 0.0, 0.0, 0.5375], ["N", 0.1667, 0.3333, 0.5375], ["N", 0.3333, 0.6667, 0.5375], ["N", 0.3333, 0.1667, 0.5375], ["N", 0.5, 0.5, 0.5375], ["N", 0.6667, 0.8333, 0.5375], ["N", 0.5, 0.0, 0.5375], ["N", 0.6667, 0.3333, 0.5375], ["N", 0.8333, 0.6667, 0.5375], ["N", 0.8333, 0.1667, 0.5375], ["Ga", 0.0, 0.5, 0.4951], ["Ga", 0.1667, 0.8333, 0.4951], ["Ga", 0.0, 0.0, 0.4951], ["Ga", 0.1667, 0.3333, 0.4951], ["Ga", 0.3333, 0.6667, 0.4951], ["Ga", 0.3333, 0.1667, 0.4951], ["Ga", 0.5, 0.5, 0.4951], ["Ga", 0.6667, 0.8333, 0.4951], ["Ga", 0.5, 0.0, 0.4951], ["Ga", 0.6667, 0.3333, 0.4951], ["Ga", 0.8333, 0.6667, 0.4951], ["Ga", 0.8333, 0.1667, 0.4951], ["N", 0.1667, 0.6667, 0.4812], ["N", 0.3333, 1.0, 0.4812], ["N", 0.1667, 0.1667, 0.4812], ["N", 0.3333, 0.5, 0.4812], ["N", 0.5, 0.8333, 0.4812], ["N", 0.5, 0.3333, 0.4812], ["N", 0.6667, 0.6667, 0.4812], ["N", 0.8333, 1.0, 0.4812], ["N", 0.6667, 0.1667, 0.4812], ["N", 0.8333, 0.5, 0.4812], ["N", 0.0, 0.8333, 0.4812], ["N", 1.0, 0.3333, 0.4812], ["Ga", 0.1667, 0.6667, 0.4388], ["Ga", 0.3333, 1.0, 0.4388], ["Ga", 0.1667, 0.1667, 0.4388], ["Ga", 0.3333, 0.5, 0.4388], ["Ga", 0.5, 0.8333, 0.4388], ["Ga", 0.5, 0.3333, 0.4388], ["Ga", 0.6667, 0.6667, 0.4388], ["Ga", 0.8333, 1.0, 0.4388], ["Ga", 0.6667, 0.1667, 0.4388], ["Ga", 0.8333, 0.5, 0.4388], ["Ga", 0.0, 0.8333, 0.4388], ["Ga", 1.0, 0.3333, 0.4388], ["N", 0.0, 0.5, 0.425], ["N", 0.1667, 0.8333, 0.425], ["N", 0.0, 0.0, 0.425], ["N", 0.1667, 0.3333, 0.425], ["N", 0.3333, 0.6667, 0.425], ["N", 0.3333, 0.1667, 0.425], ["N", 0.5, 0.5, 0.425], ["N", 0.6667, 0.8333, 0.425], ["N", 0.5, 0.0, 0.425], ["N", 0.6667, 0.3333, 0.425], ["N", 0.8333, 0.6667, 0.425], ["N", 0.8333, 0.1667, 0.425], ["Ga", 0.0, 0.5, 0.3826], ["Ga", 0.1667, 0.8333, 0.3826], ["Ga", 0.0, 0.0, 0.3826], ["Ga", 0.1667, 0.3333, 0.3826], ["Ga", 0.3333, 0.6667, 0.3826], ["Ga", 0.3333, 0.1667, 0.3826], ["Ga", 0.5, 0.5, 0.3826], ["Ga", 0.6667, 0.8333, 0.3826], ["Ga", 0.5, 0.0, 0.3826], ["Ga", 0.6667, 0.3333, 0.3826], ["Ga", 0.8333, 0.6667, 0.3826], ["Ga", 0.8333, 0.1667, 0.3826], ["N", 0.1667, 0.6667, 0.3687], ["N", 0.3333, 1.0, 0.3687], ["N", 0.1667, 0.1667, 0.3687], ["N", 0.3333, 0.5, 0.3687], ["N", 0.5, 0.8333, 0.3687], ["N", 0.5, 0.3333, 0.3687], ["N", 0.6667, 0.6667, 0.3687], ["N", 0.8333, 1.0, 0.3687], ["N", 0.6667, 0.1667, 0.3687], ["N", 0.8333, 0.5, 0.3687], ["N", 0.0, 0.8333, 0.3687], ["N", 1.0, 0.3333, 0.3687], ["H", 0.3333, 1.0, 0.3466], ["H", 0.1667, 0.1667, 0.3466], ["H", 0.3333, 0.5, 0.3466], ["H", 0.5, 0.8333, 0.3466], ["H", 0.6667, 0.6667, 0.3466], ["H", 0.6667, 0.1667, 0.3466], ["H", 0.8333, 0.5, 0.3466], ["H", 0.0, 0.8333, 0.3466], ["H", 1.0, 0.3333, 0.3466], ["Ga", 0.9938, 0.495, 0.9973], ["Ga", 0.161, 0.828, 0.0], ["Ga", 0.0028, 0.9982, 0.9989], ["Ga", 0.1703, 0.3408, 0.9983], ["Ga", 0.332, 0.6637, 0.9973], ["Ga", 0.3329, 0.17, 0.0065], ["Ga", 0.4982, 0.5035, 0.9978], ["Ga", 0.6696, 0.8327, 0.0064], ["Ga", 0.5032, 0.0032, 0.0066], ["Ga", 0.6674, 0.3381, 0.9977], ["Ga", 0.8371, 0.6699, 0.9994], ["Ga", 0.8388, 0.1672, 0.9981], ["N", 0.1654, 0.6625, 0.0132], ["N", 0.3338, 0.0006, 0.0137], ["N", 0.1661, 0.169, 0.0139], ["N", 0.336, 0.5037, 0.014], ["N", 0.5008, 0.834, 0.0135], ["N", 0.5009, 0.3362, 0.0135], ["N", 0.6667, 0.6656, 0.0143], ["N", 0.836, 0.0003, 0.0138], ["N", 0.6704, 0.1702, 0.0131], ["N", 0.8321, 0.5007, 0.0136], ["N", 0.0008, 0.8353, 0.0151], ["N", 0.0004, 0.3332, 0.0135], ["Ga", 0.1655, 0.6643, 0.0551], ["Ga", 0.3312, 0.9985, 0.0574], ["Ga", 0.1646, 0.1676, 0.0564], ["Ga", 0.3334, 0.5002, 0.0555], ["Ga", 0.4982, 0.8309, 0.0572], ["Ga", 0.5024, 0.336, 0.0562], ["Ga", 0.667, 0.6645, 0.0565], ["Ga", 0.8355, 0.0019, 0.0564], ["Ga", 0.67, 0.17, 0.0561], ["Ga", 0.8345, 0.5007, 0.0554], ["Ga", 0.9993, 0.8332, 0.0562], ["Ga", 0.0009, 0.3347, 0.0553], ["N", 0.0, 0.5, 0.0701], ["N", 0.1667, 0.8333, 0.0701], ["N", 0.0, 0.0, 0.0701], ["N", 0.1667, 0.3333, 0.0701], ["N", 0.3333, 0.6667, 0.0701], ["N", 0.3333, 0.1667, 0.0701], ["N", 0.5, 0.5, 0.0701], ["N", 0.6667, 0.8333, 0.0701], ["N", 0.5, 0.0, 0.0701], ["N", 0.6667, 0.3333, 0.0701], ["N", 0.8333, 0.6667, 0.0701], ["N", 0.8333, 0.1667, 0.0701], ["Ga", 0.0, 0.5, 0.1125], ["Ga", 0.1667, 0.8333, 0.1125], ["Ga", 0.0, 0.0, 0.1125], ["Ga", 0.1667, 0.3333, 0.1125], ["Ga", 0.3333, 0.6667, 0.1125], ["Ga", 0.3333, 0.1667, 0.1125], ["Ga", 0.5, 0.5, 0.1125], ["Ga", 0.6667, 0.8333, 0.1125], ["Ga", 0.5, 0.0, 0.1125], ["Ga", 0.6667, 0.3333, 0.1125], ["Ga", 0.8333, 0.6667, 0.1125], ["Ga", 0.8333, 0.1667, 0.1125], ["N", 0.1667, 0.6667, 0.1263], ["N", 0.3333, 1.0, 0.1263], ["N", 0.1667, 0.1667, 0.1263], ["N", 0.3333, 0.5, 0.1263], ["N", 0.5, 0.8333, 0.1263], ["N", 0.5, 0.3333, 0.1263], ["N", 0.6667, 0.6667, 0.1263], ["N", 0.8333, 1.0, 0.1263], ["N", 0.6667, 0.1667, 0.1263], ["N", 0.8333, 0.5, 0.1263], ["N", 0.0, 0.8333, 0.1263], ["N", 1.0, 0.3333, 0.1263], ["Ga", 0.1667, 0.6667, 0.1687], ["Ga", 0.3333, 1.0, 0.1687], ["Ga", 0.1667, 0.1667, 0.1687], ["Ga", 0.3333, 0.5, 0.1687], ["Ga", 0.5, 0.8333, 0.1687], ["Ga", 0.5, 0.3333, 0.1687], ["Ga", 0.6667, 0.6667, 0.1687], ["Ga", 0.8333, 1.0, 0.1687], ["Ga", 0.6667, 0.1667, 0.1687], ["Ga", 0.8333, 0.5, 0.1687], ["Ga", 0.0, 0.8333, 0.1687], ["Ga", 1.0, 0.3333, 0.1687], ["N", 0.0, 0.5, 0.1826], ["N", 0.1667, 0.8333, 0.1826], ["N", 0.0, 0.0, 0.1826], ["N", 0.1667, 0.3333, 0.1826], ["N", 0.3333, 0.6667, 0.1826], ["N", 0.3333, 0.1667, 0.1826], ["N", 0.5, 0.5, 0.1826], ["N", 0.6667, 0.8333, 0.1826], ["N", 0.5, 0.0, 0.1826], ["N", 0.6667, 0.3333, 0.1826], ["N", 0.8333, 0.6667, 0.1826], ["N", 0.8333, 0.1667, 0.1826], ["Ga", 0.0, 0.5, 0.225], ["Ga", 0.1667, 0.8333, 0.225], ["Ga", 0.0, 0.0, 0.225], ["Ga", 0.1667, 0.3333, 0.225], ["Ga", 0.3333, 0.6667, 0.225], ["Ga", 0.3333, 0.1667, 0.225], ["Ga", 0.5, 0.5, 0.225], ["Ga", 0.6667, 0.8333, 0.225], ["Ga", 0.5, 0.0, 0.225], ["Ga", 0.6667, 0.3333, 0.225], ["Ga", 0.8333, 0.6667, 0.225], ["Ga", 0.8333, 0.1667, 0.225], ["N", 0.1667, 0.6667, 0.2388], ["N", 0.3333, 1.0, 0.2388], ["N", 0.1667, 0.1667, 0.2388], ["N", 0.3333, 0.5, 0.2388], ["N", 0.5, 0.8333, 0.2388], ["N", 0.5, 0.3333, 0.2388], ["N", 0.6667, 0.6667, 0.2388], ["N", 0.8333, 1.0, 0.2388], ["N", 0.6667, 0.1667, 0.2388], ["N", 0.8333, 0.5, 0.2388], ["N", 0.0, 0.8333, 0.2388], ["N", 1.0, 0.3333, 0.2388], ["H", 0.3333, 1.0, 0.2609], ["H", 0.1667, 0.1667, 0.2609], ["H", 0.3333, 0.5, 0.2609], ["H", 0.5, 0.8333, 0.2609], ["H", 0.6667, 0.6667, 0.2609], ["H", 0.6667, 0.1667, 0.2609], ["H", 0.8333, 0.5, 0.2609], ["H", 0.0, 0.8333, 0.2609], ["H", 1.0, 0.3333, 0.2609], ["O", 0.1639, 0.8118, 0.9059], ["O", 0.0013, 0.9897, 0.8944], ["O", 0.1777, 0.8641, 0.6454], ["Y", 0.7931, 0.2853, 0.9309], ["Zn", 0.3427, 0.0008, 0.6655], ["O", 0.5362, 0.7376, 0.8977], ["O", 0.6593, 0.3363, 0.9588], ["Y", 0.4829, 0.8274, 0.6703], ["O", 0.1673, 0.3258, 0.6491], ["O", 0.4942, 0.8207, 0.8113], ["O", 0.7206, 0.7776, 0.8405], ["O", 0.8717, 0.3707, 0.7765], ["Y", 0.3587, 0.6356, 0.7846], ["O", 0.5103, 0.4455, 0.9007], ["O", 0.1551, 0.8264, 0.9618], ["O", 0.3468, 0.0324, 0.7786], ["O", 0.7359, 0.8835, 0.7745], ["O", 0.3384, 0.1733, 0.6482], ["O", 0.8183, 0.1588, 0.6495], ["Y", 0.1547, 0.0275, 0.793], ["O", 0.0175, 0.0076, 0.96], ["Y", 0.4081, 0.9578, 0.8211], ["Y", 0.5023, 0.2537, 0.8857], ["O", 0.8308, 0.3388, 0.7002], ["O", 0.6263, 0.4516, 0.6948], ["Y", 0.379, 0.3386, 0.8164], ["Y", 0.3244, 0.9555, 0.7346], ["O", 0.1905, 0.2419, 0.782], ["O", 0.5042, 0.6719, 0.6964], ["Y", 0.7644, 0.861, 0.8844], ["Y", 0.9022, 0.4878, 0.7366], ["O", 0.1683, 0.4733, 0.7599], ["Y", 0.5347, 0.4384, 0.7383], ["O", 0.511, 0.5171, 0.9594], ["Y", 0.0324, 0.3673, 0.8055], ["O", 0.506, 0.0107, 0.6461], ["Y", 0.3294, 0.4932, 0.6766], ["O", 0.4944, 0.4997, 0.647], ["Y", 0.0034, 0.8414, 0.9313], ["O", 0.7661, 0.5728, 0.7507], ["O", 0.3449, 0.6778, 0.9585], ["Y", 0.4655, 0.9104, 0.8932], ["Y", 0.9489, 0.7937, 0.7335], ["O", 0.6064, 0.1323, 0.9049], ["Y", 0.6905, 0.3387, 0.8031], ["O", 0.5201, 0.3514, 0.7811], ["Y", 0.6095, 0.8217, 0.7355], ["O", 0.795, 0.8273, 0.7082], ["O", 0.9023, 0.405, 0.8402], ["Y", 0.1769, 0.1273, 0.6828], ["O", 0.3088, 0.8265, 0.6951], ["O", 0.2042, 0.5483, 0.9026], ["O", 0.7944, 0.5667, 0.8134], ["Y", 0.1317, 0.5779, 0.8604], ["O", 0.9846, 0.4941, 0.646], ["O", 0.0087, 0.6876, 0.8547], ["O", 0.5241, 0.6121, 0.7567], ["Y", 0.6431, 0.1706, 0.6813], ["Y", 0.7724, 0.2037, 0.8628], ["Y", 0.9934, 0.3341, 0.6729], ["O", 0.3094, 0.6528, 0.6471], ["O", 0.647, 0.9861, 0.7001], ["Y", 0.1611, 0.6526, 0.9368], ["O", 0.9182, 0.2226, 0.8978], ["O", 0.812, 0.7004, 0.9008], ["O", 0.9402, 0.6411, 0.6988], ["O", 0.9639, 0.8346, 0.7812], ["Y", 0.1201, 0.6842, 0.6719], ["O", 0.5663, 0.3451, 0.8436], ["Y", 0.0381, 0.1793, 0.9324], ["O", 0.2051, 0.4149, 0.8415], ["Y", 0.1467, 0.2929, 0.7398], ["O", 0.6622, 0.3248, 0.6466], ["O", 0.6707, 0.829, 0.6479], ["O", 0.7471, 0.4063, 0.8969], ["Y", 0.7224, 0.974, 0.8151], ["Y", 0.7878, 0.5596, 0.8615], ["Zn", 0.814, 0.4883, 0.6695], ["O", 0.2194, 0.2775, 0.9044], ["O", 0.3383, 0.7709, 0.8581], ["Y", 0.1513, 0.9172, 0.8661], ["O", 0.8278, 0.6477, 0.6454], ["Y", 0.6859, 0.6584, 0.6753], ["O", 0.0878, 0.6986, 0.75], ["Y", 0.7007, 0.674, 0.7913], ["O", 0.4403, 0.1207, 0.7004], ["O", 0.1866, 0.3505, 0.9597], ["Zn", 0.2206, 0.6425, 0.7325], ["Y", 0.0209, 0.683, 0.8027], ["O", 0.476, 0.5604, 0.8138], ["O", 0.9171, 0.1577, 0.8328], ["O", 0.8377, 0.6897, 0.9609], ["Y", 0.0975, 0.2156, 0.8648], ["O", 0.0066, 0.0117, 0.6503], ["O", 0.1522, 0.511, 0.6993], ["Y", 0.8359, 0.9967, 0.6773], ["O", 0.3969, 0.7903, 0.7493], ["O", 0.9745, 0.4813, 0.9579], ["Y", 0.4783, 0.6866, 0.8506], ["O", 0.1634, 0.5994, 0.8104], ["Zn", 0.5026, 0.3356, 0.664], ["Y", 0.3559, 0.4912, 0.9233], ["O", 0.1801, 0.8824, 0.8209], ["O", 0.3846, 0.0342, 0.867], ["O", 0.2071, 0.1336, 0.8384], ["O", 0.8418, 0.1546, 0.9594], ["O", 0.6386, 0.127, 0.8188], ["O", 0.3158, 0.3362, 0.7102], ["Y", 0.6795, 0.5243, 0.9319], ["O", 0.0131, 0.1743, 0.7015], ["O", 0.6502, 0.9653, 0.864], ["O", 0.1447, 0.9887, 0.7213]]}, "definitions": "The barrier for holes is the channel's valence edge less the insulator's, and that for electrons is the insulator's conduction edge less the channel's. By our own rule, the glass's valence edge passes over one filled level for every 20 anions, which in oxides usually puts it 0.2 to 0.7 eV under the highest, and with nitrogen can put it further. Its conduction edge passes over up to as many empty levels that are spread over fewer than ten atoms.", "run_times": ["r²SCAN and HSE06 on the channel's crystal (4 atoms): 11 s on 16 vCPUs (Intel Xeon).", "melt, quench and vibrations of the glass with PET-MAD, 6 runs (98 atoms): 1,544 to 2,130 s each on 4 vCPUs (AMD EPYC).", "r²SCAN relaxation of the glass in the DFT code, 6 runs (98 atoms): 142 to 667 s each on 16 vCPUs (Intel Xeon).", "levels of the glass in the DFT code, once with HSE06 and twice with dielectric-dependent PBE0, 6 runs (98 atoms): 354 to 741 s each on 16 vCPUs (Intel Xeon).", "melt and quench of the insulator on the channel with PET-MAD, 10 runs (280 atoms): 936 to 2,673 s each on 16 vCPUs (AMD EPYC, Intel Xeon).", "r²SCAN relaxation of the stack in the DFT code, 10 runs (370 atoms): 285 to 1,100 s each on 16 vCPUs (Intel Xeon)."]}